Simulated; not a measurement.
{"formula": "CuP4Se4I", "space_group": "Cmce", "property": "Bader charges", "method": {"name": "r²SCAN+rVV10, with Bader's analysis of the density", "program": "our DFT code", "known_error": "In our tests on over 100 crystals, our DFT code's and VASP's mean charges of an element differed by 0.01 e in the median, and by about 0.3 e at most, in perchlorates, where our DFT code's match a calculation with all the electrons."}, "notes": ["Sites are numbered by element in the order of the structure's list, and are given only where an element's atoms differ by 0.05 e or more.", "A Bader charge is not an oxidation state: in a salt it's usually smaller, and in an alloy it also counts how the atoms share the space.", "Our own script averages the atoms' charges, and gives any maximum of the density on a bond between two like atoms of a non-metal or metalloid to those atoms.", "The values leave out spin–orbit coupling.", "The remaining notes are on the crystal's structure and ground state.", "r²SCAN+rVV10 puts Cu's and Ag's filled d levels too high, so such a compound's gap is typically 0.6 to 1.1 eV too narrow, and can close."], "structure": {"cell": {"a": 14.77, "b": 11.986, "c": 12.325}, "sites": [["Cu", "8d", 0.0972, 0, 0], ["P", "16g", 0.1085, 0.1476, 0.2586], ["P", "16g", 0.1819, 0.0363, 0.1454], ["Se", "8e", 0.25, 0.4059, 0.25], ["Se", "8f", 0, 0.0226, 0.3102], ["Se", "16g", 0.2028, 0.1492, 0.4061], ["I", "8f", 0, 0.1817, 0.9781]], "relaxed_in": "r²SCAN+rVV10", "starting_structure": "a calculated one from the Materials Project"}, "values": {"mean_charges_e": {"Cu": 0.35, "P": 0.24, "Se": -0.23, "I": -0.42}, "charges_of_unlike_sites_e": {"P1": 0.3, "P2": 0.19, "Se1": -0.19, "Se2": -0.23, "Se3": -0.24}, "mean_basin_volumes_Å3": {"Cu": 14.6, "P": 19.7, "Se": 32.8, "I": 44.5}}, "ground_state": {"method": "r²SCAN+rVV10", "program": "our DFT code", "energy_above_hull_meV_per_atom": 0, "magnetic_order": "none"}, "run_times": {"this_property": ["Our DFT code, r²SCAN+rVV10 single point with Bader charges (40 atoms, 45 k-points): 49 s on 16 vCPUs (AMD EPYC)."]}}